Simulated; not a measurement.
{"formula": "Pb2Pa2O7", "space_group": "Cmmm", "property": "orbital make-up of the electronic states", "method": {"name": "r²SCAN, with Löwdin's projections of the states", "program": "our DFT code", "known_error": "In our tests on 61 crystals, our DFT code and VASP agreed within 0.05 eV on a centre and 1 point on a share nine times in ten, but another choice of orbitals often changes a share by 10 to 60% of itself, and typically moves a centre by 0.1 eV, or by 0.3 for an early metal's d and 0.7 for a metal's p."}, "notes": ["Our DFT code projects the states on free atoms' orbitals, made orthogonal by Löwdin's method, and our own script averages over energy, so counts and shares are approximate.", "A shell's centre is the mean energy of the middle 80% of its filled states, over all its element's atoms, and its marks are the means around their 10% and 90% points. Its count includes its share of the bonds, so a formally empty shell has one too.", "What a shell has below the lowest energy that is counted, as in the 2s bands of N, O and F, is left out, so its count can be short.", "Energies are from the valence-band top, and states are counted down to −12 eV, or −17 for Pb 6s. A shell may have gaps between its marks, so its centre is a mean and needn't be a level. Weight in a distant band can pull a mark far out, and the centre too.", "In reality the 5f states of Pa are much changed by spin–orbit coupling and by correlation, which are left out, so their figures are only a rough guide.", "The shares of the highest filled and the lowest empty state are means over any states that are degenerate with them. Those within 0.3 eV can differ, since a flatter band nearby can outweigh that state.", "The rest of the states lies in shells that aren't named, such as most elements' outer s, or in no orbital, as between the atoms. Most metals' empty p shells aren't projected on, so their neighbours' counts and shares take in part of that weight.", "The d shell of Pa is wide enough to take in part of the neighbours' states, so its weight in the filled states can be too high.", "These states are calculated without spin–orbit coupling, which would split Pb 6p.", "The remaining notes are on the crystal's structure and ground state.", "Few compounds of Pa have been made, so a missing competing phase is likelier than usual.", "Where empty 5f levels set the gap, that in r²SCAN can be far narrower than a hybrid functional's, and we haven't tested it against measurement."], "structure": {"cell": {"a": 7.245, "b": 8.267, "c": 5.686}, "sites": [["Pb", "4g", 0.2512, 0, 0], ["Pa", "4j", 0, 0.232, 0.5], ["O", "2c", 0.5, 0, 0.5], ["O", "4k", 0, 0, 0.2648], ["O", "8m", 0.25, 0.25, 0.2734]], "relaxed_in": "r²SCAN", "starting_structure": "a calculated one from the Alexandria database"}, "values": {"filled_shells": {"Pb 6s": {"electrons_per_atom": 1.8, "centre_eV": -5.52, "lower_mark_eV": -7.6, "upper_mark_eV": -0.7}, "Pb 6p": {"electrons_per_atom": 0.9, "centre_eV": -3.33, "lower_mark_eV": -4.8, "upper_mark_eV": -1.4}, "Pa 6d": {"electrons_per_atom": 1.5, "centre_eV": -3.63, "lower_mark_eV": -5.6, "upper_mark_eV": -1.9}, "Pa 5f": {"electrons_per_atom": 1.4, "centre_eV": -2.18, "lower_mark_eV": -3.9, "upper_mark_eV": -1.0}, "O 2p": {"electrons_per_atom": 4.7, "centre_eV": -2.56, "lower_mark_eV": -4.6, "upper_mark_eV": -1.1}}, "shares_within_0.3_eV_of_the_valence_band_top_percent": {"O 2p": 63, "Pb 6s": 25, "Pa 5f": 6, "Pb 6p": 4, "Pa 6d": 1, "the rest": 1}, "shares_within_0.3_eV_of_the_conduction_band_bottom_percent": {"Pa 5f": 85, "Pb 6p": 7, "O 2p": 3, "Pa 6d": 2, "Pb 6s": 2, "the rest": 2}, "shares_of_the_highest_filled_state_percent": {"O 2p": 68, "Pb 6s": 24, "Pb 6p": 4, "Pa 5f": 3, "the rest": 1}, "shares_of_the_lowest_empty_state_percent": {"Pa 5f": 67, "Pb 6p": 17, "Pa 6d": 5, "Pb 6s": 4, "O 2p": 4, "the rest": 3}}, "ground_state": {"method": "r²SCAN", "program": "our DFT code", "energy_above_hull_meV_per_atom": 25, "magnetic_order": "none"}, "run_times": {"this_property": ["Our DFT code, r²SCAN single point with density of states (11 atoms, 5×5×5 k-mesh, 10×10×10 k-mesh for the density of states): 17 s on 16 vCPUs (Intel Xeon)."]}}